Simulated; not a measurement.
{"formula": "AgCu2F8", "space_group": "I222", "property": "band gap", "method": {"name": "HSE06, without phonons or spin–orbit coupling", "program": "dft", "known_error": "We have no test on such magnets, and in our tests on 44 magnetic insulators of 3d metals HSE06 missed the measured gap by 0.7 eV on average."}, "notes": ["Coordinates of k are in the reciprocal axes of the conventional cell.", "The remaining notes are on the crystal's structure and ground state.", "r²SCAN can choose the wrong magnetic order, or give one to a crystal that really has none."], "caution": "The crystal's structure or ground state is in some doubt; see the notes after the results.", "values": {"band_gap_eV": 2.21, "gap_type": "direct", "valence_top_at": "zone-boundary point k = (0, 0, 1)", "conduction_bottom_at": "zone-boundary point k = (0, 0, 1)", "least_direct_gap_eV": 2.21, "sizes_of_the_largest_moments_within_atomic_spheres_μB": {"Ag": 0.66}}, "structure": {"cell": {"a": 5.2, "b": 5.205, "c": 10.534}, "sites": [["Ag", "2a", 0, 0, 0], ["Cu", "4j", 0, 0.5, 0.2707], ["F", "8k", 0.1743, 0.3301, 0.8447], ["F", "8k", 0.1858, 0.3451, 0.6111]], "relaxed_in": "r²SCAN", "starting_structure": "a calculated one from the Alexandria database"}, "ground_state": {"method": "r²SCAN", "program": "dft", "energy_above_hull_meV_per_atom": 132, "band_gap_eV": 0.49, "magnetic_order": "ferromagnetic", "kind_of_order_is_decided_in_this_method": false}, "notes_on_the_results": {"notes": ["Both edges belong to the minority spin.", "The remaining notes are on the crystal's structure and ground state.", "The crystal's relaxation began in space group I422 with 11 atoms in the primitive cell, and didn't keep that symmetry.", "Another structure of this formula, one built by analogy with a form of AgAu₂F₈, in space group P2_1/c, lies 25 meV per atom below the crystal.", "The magnetic order is undecided, since the lowest states are too close to rank with confidence.", "The gap depends on the order: in r²SCAN and on the same k-points, another state, with opposed spins and no net moment, has a gap that is 0.11 eV wider."]}, "run_times": {"this_property": ["HSE06 single point with band energies (11 atoms, 48 k-points, bands at 4 k-points, spin-polarised): 42 s on 16 vCPUs (AMD EPYC)."]}}